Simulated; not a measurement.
{"material": "amorphous Hf₅₆La₄₄ oxynitride with 24% N", "family": "amorphous high-κ oxides", "design": {"base": "Hf", "second": "La", "second_percent": 44, "third": null, "third_percent": 0, "fourth": null, "fourth_percent": 0, "nitrogen": 24}, "nominal_atomic_percent": {"Hf": 21.63, "La": 16.99, "N": 14.73, "O": 46.65}, "method": "One cell of this glass, which learned potentials quenched from the melt and DFT then relaxed. One cell's values scatter about the glass's. Springs kept the hot anions from pairing. So fast a quench leaves more disorder than a real glass has, and the composition may really crystallise or unmix. VASP then calculated the cells in r²SCAN+rVV10 at one k-point, without spin. A cell counts as relaxed if no force is over 0.15 eV/Å. A learned potential proposes how the ions follow a strain or a field, and directions in which it slides are pinned. That can leave one cell's modulus a fifth too high. The moduli are Voigt's averages, an upper bound. Neighbours are counted within 1.32 times the cation's usual distance to its three nearest anions, and their means are over the cations. The mean bond length averages each kind of bond's median. The formation energy is from the elements' crystals and molecules, whose runs had their own cutoff and k-meshes, with no correction. The electrons' responses are plain r²SCAN's. The spectrum is of independent electrons on a finer mesh, with the empty bands raised by HSE06's shift. Tauc's line is fitted where α is 30,000 to 200,000 per cm, and no gap is given where it ends well below the cells' lowest transitions. The index is at 633 nm, from ε∞ in a finite field, with that spectrum's dispersion.", "check_against_measurements": {"summary": "Against measurements on dense films and bulk glasses of oxides and oxynitrides, this method's mean error, and its root-mean-square error in a change, were: density 1% low and 5% (45 cases); Young's modulus 18% low and 21% (29 cases); index 1% high and 3% (34 cases); dielectric constant κ 3% low and 37% (76 cases); Tauc gap 13% low and 23% (31 cases, and 1 with no value). Over amorphous materials of all sorts, they were 1% high and 2% for 50 bond lengths, and 1% high and 13% for 53 coordination numbers. No formation energy or thermal conductivity was compared.", "properties": {"density": {"bar": "met", "least_change_taken_as_resolved": "12%"}, "Young's modulus": {"bar": "missed, with an error in a change of 21% (23% among films), against a bar of 11% and 64% for predicting no change", "least_change_taken_as_resolved": "26%"}, "refractive index": {"bar": "missed, with an error in a change of 4.1% among films, against a bar of 3.5% and 19% for predicting no change", "least_change_taken_as_resolved": "7%"}, "dielectric constant κ": {"bar": "missed, with an error in a change of 37% (45% among films), against a bar of 15% and 90% for predicting no change", "least_change_taken_as_resolved": "57%"}, "Tauc gap": {"bar": "missed, with an error in a change of 23%, against a bar of 9% and 39% for predicting no change", "least_change_taken_as_resolved": "26%"}, "mean bond length": {"bar": "missed, with an error in a change of 2.7% among films, against a bar of 2% and 22% for predicting no change", "least_change_taken_as_resolved": "4%"}, "mean coordination number": {"bar": "missed, with an error in a change of 13% (15% among films), against a bar of 10% and 69% for predicting no change", "least_change_taken_as_resolved": "17%"}}}, "known_limit": "In the comparison with measurements, five of nine films with much La or Zr had a calculated κ of 1.6 to 1.8 times the measured one, though two of LaLuO₃ had a third too little. So a rise in κ that comes from adding either may not be real.", "atoms_in_the_cell": {"Hf": 21, "La": 18, "N": 14, "O": 48}, "density_g_per_cm3": 7.94, "youngs_modulus_gpa": 117.435, "mean_coordination": 6.077, "mean_bond_length_angstrom": 2.301, "formation_energy_ev_per_atom": -3.259, "bulk_modulus_gpa": 123.718, "shear_modulus_gpa": 43.76, "failures": [], "structure_from_the_learned_potential": {"cubic_cell_side_angstrom": 11.49, "positions_angstrom": {"Hf": [[1.276, 6.037, 4.966], [11.44, 6.346, 0.303], [0.421, 3.345, 2.932], [10.396, 3.96, 9.952], [0.301, 9.381, 9.482], [2.984, 8.337, 11.334], [9.476, 6.245, 3.615], [4.487, 4.012, 4.176], [6.095, 7.453, 2.605], [4.842, 5.383, 10.068], [3.73, 8.362, 4.942], [8.057, 4.866, 0.494], [2.275, 11.28, 5.468], [3.114, 1.461, 2.769], [3.853, 2.427, 8.064], [7.345, 3.044, 8.914], [8.35, 1.326, 0.022], [1.753, 3.487, 11.143], [1.672, 2.887, 5.681], [10.743, 8.988, 6.402], [6.222, 8.195, 11.151]], "La": [[5.833, 10.988, 2.68], [5.648, 0.434, 6.218], [3.22, 11.385, 10.333], [8.653, 6.771, 8.954], [5.717, 5.166, 6.714], [1.651, 6.105, 8.356], [11.481, 1.102, 8.115], [7.453, 8.519, 5.559], [5.197, 2.424, 0.305], [10.495, 0.265, 4.405], [0.102, 0.393, 0.601], [9.193, 9.108, 1.063], [1.016, 8.814, 2.615], [7.795, 2.577, 3.397], [9.789, 4.232, 6.522], [4.537, 8.772, 8.173], [3.052, 5.663, 1.951], [8.237, 10.548, 8.924]], "N": [[7.038, 1.41, 1.535], [6.595, 4.098, 10.626], [1.718, 7.211, 0.874], [0.445, 10.616, 5.94], [2.263, 1.426, 7.027], [9.544, 5.668, 10.961], [1.457, 1.448, 4.111], [2.159, 4.28, 3.965], [4.462, 2.958, 2.533], [4.166, 4.526, 8.464], [0.785, 5.034, 10.292], [5.444, 8.837, 3.904], [9.358, 2.677, 8.59], [9.484, 11.184, 11.271]], "O": [[4.466, 0.515, 8.516], [8.483, 4.836, 2.51], [4.143, 0.53, 4.279], [0.881, 11.312, 9.933], [7.109, 1.215, 9.971], [7.978, 8.768, 10.366], [0.209, 2.387, 10.402], [3.662, 4.423, 0.006], [7.615, 4.825, 7.863], [6.775, 9.22, 1.366], [6.951, 6.579, 0.76], [2.004, 9.975, 0.657], [2.57, 7.001, 6.232], [10.807, 10.453, 2.346], [0.25, 8.035, 7.993], [3.784, 3.349, 6.005], [5.95, 2.489, 7.564], [2.321, 9.159, 9.48], [4.567, 7.593, 1.024], [2.553, 9.798, 4.022], [2.445, 7.177, 3.689], [5.279, 7.501, 6.374], [4.809, 9.475, 10.519], [0.691, 4.611, 1.387], [9.243, 3.114, 0.096], [11.237, 7.461, 4.971], [10.541, 7.181, 2.034], [7.191, 0.544, 4.429], [8.604, 6.094, 5.396], [3.464, 6.91, 9.892], [3.694, 9.959, 6.327], [1.639, 2.229, 1.407], [5.032, 5.882, 3.494], [6.545, 10.093, 7.319], [11.132, 2.313, 6.046], [8.933, 8.432, 7.429], [9.376, 9.809, 5.149], [6.099, 6.979, 9.453], [10.428, 5.309, 8.335], [0.991, 4.7, 6.513], [8.011, 7.659, 3.24], [10.282, 2.159, 2.884], [10.461, 10.405, 8.273], [10.952, 8.25, 10.883], [10.974, 4.839, 4.089], [4.034, 0.473, 1.244], [6.32, 3.664, 4.866], [3.04, 2.29, 10.009]]}}, "structure_relaxed_by_dft": {"cubic_cell_side_angstrom": 11.469, "positions_angstrom": {"Hf": [[1.28, 6.029, 4.972], [11.425, 6.344, 0.325], [0.445, 3.325, 2.926], [10.4, 3.969, 9.938], [0.283, 9.367, 9.466], [2.977, 8.344, 11.331], [9.473, 6.252, 3.636], [4.447, 3.961, 4.155], [6.076, 7.422, 2.604], [4.835, 5.379, 10.039], [3.717, 8.357, 4.929], [8.054, 4.857, 0.514], [2.253, 11.263, 5.485], [3.123, 1.363, 2.739], [3.844, 2.425, 8.03], [7.336, 3.038, 8.89], [8.345, 1.348, 0.01], [1.768, 3.478, 11.139], [1.631, 2.884, 5.692], [10.709, 8.962, 6.392], [6.2, 8.173, 11.133]], "La": [[5.89, 10.975, 2.659], [5.655, 0.442, 6.183], [3.211, 11.37, 10.28], [8.638, 6.771, 8.94], [5.738, 5.152, 6.656], [1.648, 6.13, 8.355], [11.406, 1.099, 8.119], [7.431, 8.507, 5.54], [5.176, 2.42, 0.3], [10.436, 0.261, 4.4], [0.095, 0.395, 0.629], [9.171, 9.071, 1.065], [0.993, 8.809, 2.65], [7.832, 2.593, 3.407], [9.787, 4.255, 6.52], [4.52, 8.75, 8.145], [3.052, 5.662, 1.958], [8.196, 10.516, 8.912]], "N": [[7.057, 1.452, 1.544], [6.595, 4.094, 10.602], [1.713, 7.215, 0.897], [0.431, 10.586, 5.925], [2.198, 1.441, 7.049], [9.524, 5.676, 10.945], [1.475, 1.448, 4.108], [2.152, 4.316, 3.988], [4.365, 2.932, 2.496], [4.157, 4.531, 8.425], [0.799, 5.032, 10.298], [5.437, 8.835, 3.889], [9.35, 2.667, 8.568], [9.451, 11.169, 11.235]], "O": [[4.446, 0.502, 8.444], [8.481, 4.833, 2.52], [4.185, 0.507, 4.257], [0.873, 11.28, 9.913], [7.077, 1.21, 9.963], [7.962, 8.742, 10.357], [0.237, 2.388, 10.359], [3.669, 4.426, 0.001], [7.602, 4.816, 7.859], [6.773, 9.192, 1.363], [6.916, 6.547, 0.758], [1.983, 9.982, 0.671], [2.556, 7.014, 6.246], [10.766, 10.438, 2.349], [0.226, 8.015, 7.976], [3.782, 3.267, 5.982], [5.96, 2.473, 7.541], [2.296, 9.112, 9.458], [4.553, 7.586, 1.038], [2.548, 9.817, 4.008], [2.435, 7.183, 3.698], [5.258, 7.479, 6.334], [4.794, 9.459, 10.497], [0.724, 4.596, 1.382], [9.25, 3.128, 0.08], [11.178, 7.431, 4.938], [10.526, 7.168, 2.049], [7.278, 0.517, 4.431], [8.564, 6.097, 5.415], [3.451, 6.893, 9.905], [3.668, 9.946, 6.323], [1.647, 2.203, 1.401], [5.036, 5.845, 3.495], [6.517, 10.072, 7.3], [11.069, 2.314, 5.987], [8.898, 8.439, 7.431], [9.354, 9.78, 5.134], [6.082, 6.979, 9.418], [10.435, 5.315, 8.341], [0.973, 4.7, 6.523], [7.996, 7.635, 3.232], [10.306, 2.113, 2.787], [10.431, 10.385, 8.24], [10.924, 8.235, 10.875], [10.937, 4.802, 4.081], [4.082, 0.437, 1.202], [6.305, 3.634, 4.834], [3.081, 2.287, 10.003]]}}, "run_times": ["melt and quench on the learned potential PET-MAD-S 1.6 (with VASP's single points, to correct its pressure), 6 runs (101 atoms): 7,033 to 10,905 s each on 4 vCPUs (AMD EPYC).", "r²SCAN+rVV10 relaxation in VASP, 6 runs (101 atoms): 671 to 7,266 s each on 16 vCPUs (AMD EPYC, Intel Xeon).", "r²SCAN response to a field in VASP, 4 runs (101 atoms): 1,597 to 3,235 s each on 16 vCPUs (AMD EPYC, Intel Xeon).", "r²SCAN+rVV10 force constants in VASP, 4 runs (101 atoms): 789 to 1,309 s each on 16 vCPUs (AMD EPYC, Intel Xeon).", "r²SCAN+rVV10 elastic constants in VASP, 6 runs (101 atoms): 1,544 to 8,328 s each on 16 vCPUs (AMD EPYC, Intel Xeon).", "HSE06 levels in VASP, 4 runs (101 atoms): 378 to 505 s each on 16 vCPUs (AMD EPYC, Intel Xeon).", "r²SCAN optical spectrum in VASP, 4 runs (101 atoms): 919 to 1,739 s each on 16 vCPUs (AMD EPYC, Intel Xeon)."]}